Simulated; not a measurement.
{"formula": "K2AcPuTe4", "space_group": "P2/m", "property": "effective masses", "method": {"name": "r²SCAN+rVV10 without spin–orbit coupling or phonons, as the bare bands' conductivity masses, averaged over each edge's carriers at 300 K", "program": "The DFT code and BoltzTraP2 26.3.1", "known_error": "We have no test on magnets or on bands as narrow as its electrons', whose masses depend strongly on the functional, and whose real carriers often hop as small polarons."}, "notes": ["A carrier's mass is the harmonic mean over directions.", "The distance to the next band is the least at one k-point, among the states within 0.1 eV of the edge.", "The moments are held in their order, which a real crystal may have lost at 300 K. Another order, even of nearly the same energy, can halve or double a heavy mass.", "In reality an actinide's 5f bands are much changed by spin–orbit coupling and by correlation, which are left out, so the figures for any edge that is made of them are only a rough guide.", "The remaining notes are on the crystal's structure and ground state.", "A partly filled 5f shell has several states in r²SCAN, and a calculation can end in one that is up to 0.1 eV per atom above the lowest, with another gap and another ranking of the magnetic orders.", "With moments on an open 5f shell, the gap in r²SCAN+rVV10 was typically one to two thirds of HSE06's in our tests, both without spin–orbit coupling, which may narrow them.", "With spin–orbit coupling a gap in r²SCAN+rVV10 is usually too narrow, so it needn't be nearer the real one than the gap without.", "r²SCAN+rVV10 can choose the wrong magnetic order, or give one to a crystal that really has none."], "caution": "Some of these results are doubtful; see the notes after them.", "values": {"electron_mass_mₑ": 15, "electron_masses_by_direction_mₑ": {"at 9° from a": 7.2, "along b": 23, "at 9° from the normal to the ab plane": 43}, "electron_density_of_states_mass_mₑ": 9.5, "effective_density_of_conduction_states_at_300_K_per_cm3": 7.3e+20, "distance_to_the_next_conduction_band_of_its_spin_eV": 0.02, "hole_mass_mₑ": 2.0, "hole_masses_by_direction_mₑ": {"along b": 0.93, "at 4° from a": 2.6, "at 4° from the normal to the ab plane": 14}, "hole_density_of_states_mass_mₑ": 1.8, "effective_density_of_valence_states_at_300_K_per_cm3": 6.3e+19, "distance_to_the_next_valence_band_of_its_spin_eV": 0.02}, "structure": {"cell": {"a": 8.123, "b": 4.731, "c": 8.519, "beta": 108.76}, "sites": [["K", "1a", 0, 0, 0], ["K", "1e", 0.5, 0.5, 0], ["Ac", "1f", 0, 0.5, 0.5], ["Pu", "1g", 0.5, 0, 0.5], ["Te", "2m", 0.2537, 0, 0.7248], ["Te", "2n", 0.2735, 0.5, 0.2835]], "relaxed_in": "r²SCAN+rVV10", "starting_structure": "a calculated one from the Alexandria database"}, "ground_state": {"method": "r²SCAN+rVV10", "program": "dft", "energy_above_hull_meV_per_atom": 8, "magnetic_order": "antiferromagnetic"}, "notes_on_the_results": {"notes": ["The gap of these bands, 0.88 eV, is well under HSE06's, 2.16, so their edges may be other states than the real ones, or have other shapes.", "The magnetic cell is twice as large as the crystal's primitive cell. That folds the bands, so the next band can be the same one, brought from another wavevector.", "The remaining notes are on the crystal's structure and ground state.", "The ground state's moments on plutonium are the spins alone, without the orbital moments that spin–orbit coupling brings. The real moments on plutonium, and their order, may be quite different, or they may vanish."]}, "run_times": {"this_property": ["r²SCAN+rVV10 single point with band energies, 6 runs (16 atoms, 72 k-points, spin-polarised): from 2.1 min (bands at 30 k-points) to 3.9 min (bands at 186 k-points) on 16 vCPUs, summing to 18 min.", "BoltzTraP2, band interpolation and Boltzmann transport (16 atoms, 12 bands, 508 irreducible k-points): 15 s on 4 vCPUs (AMD EPYC).", "Together these used 4.9 vCPU-hours."]}}